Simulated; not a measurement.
{"subject": "A step of wet etching: the Si–O bond of SiF₃–OSiH₃, attacked in water by HO₂⁻, keeping its O–O bond, with 3 further water molecules", "context": "The cluster is a free molecule that stands for one site of SiO₂, with no lattice to hold it. The etchant is met in the SC-1 clean. Clusters and etchants are crossed systematically, so this needn't be a workable etch, and one step's rate isn't a film's etch rate.", "cluster_smiles": "F[Si:1](F)(F)[O:2][SiH3]", "etchant_smiles": "[O-:3]O", "numbered_atoms": "1 is the centre, 2 leaves it, and 3 or an atom like it attacks. Protons on N, O, S and halogens are free to move, so the names are of the starting forms.", "total_charge": -1, "method": {"search": "A learned potential (OrbMol-v2), with a correction for the solvent that we fitted to DFT, searched at random for the complexes, intermediates and saddles, with protons passing directly or by way of the other molecules. It kept only paths on which the named etchant breaks the named bond, though a water may bind the centre too, and which leave the cluster's other bonds whole. So an attack by another of the molecules, on another bond or on a capping group may be faster. Most of that search ran on a quicker network that we taught to copy the potential, which then refined the lowest. All structures are closed shells, so no path by way of radicals, or of the solid's own electrons and holes, was searched.", "structures_and_vibrations": "B3LYP-D4 in PySCF, in a C-PCM continuum of water with SMD's radii (but at least 2 Å for metals), then converged the lowest candidates, followed each saddle downhill to both its ends by relaxations in short steps, and gave the vibrations, by differences of its forces. Its basis is def2-SVP on H to F, and def2-TZVP on heavier atoms without the main groups' f functions, with diffuse functions on N, chalcogens and halogens. Every structure, vibration and energy here is from DFT or beyond. ", "energies": "Final energies are single points by PySCF, in the def2-TZVPD basis with density fitting, in SMD's continuum of water at 25 °C, with SMD18's radii for Br and I and at least 2 Å for each metal. Elements past Kr have def2's scalar-relativistic core potentials, and there is no other relativity, no spin–orbit coupling and no counterpoise correction. The second continuum is C-PCM, with 1.2 times the van der Waals radii (1.32 Å for H, and at least 2.4 Å for metals) and no surface tensions. The values in a vacuum are on the same structures. There most ions with two or more negative charges don't bind their last electrons, which only the basis holds in. CCSD(T) is a composite estimate of its basis limit in a vacuum, with ωB97M-V's solvation energy added: Hartree–Fock in quadruple zeta, MP2's correlation extrapolated from triple and quadruple zeta (both by PySCF), and Psi4's DLPNO-CCSD(T) less its local MP2 in triple zeta, with its normal cut-offs, but for a tight one on pairs and looser ones on triples. The bases are jun-cc-pV(n+d)Z for H, B to F and Al to Cl, cc-pwCVnZ for the d block, and aug-cc-pwCVnZ less its highest diffuse shell for the heavier p block, with core potentials from Cu on. The d block's outer cores and the heavier p block's d shells are correlated, and other cores are frozen. On 14 small reactions of ours, the local approximation was 0.014 eV (0.6% of their mean size) from canonical CCSD(T) on average, and at most 0.04 eV (3%), and bound every complex a little too weakly.", "charges_and_bond_orders": "Charges, Wiberg's bond orders (both in intrinsic atomic orbitals) and frontier levels are ωB97M-V's in SMD. Atoms are numbered by their lines in that point's own structure, and angles are in degrees.", "free_energies": "A free energy adds to each method's energy the zero-point and thermal terms of a rigid rotor and harmonic oscillator, with Grimme's free-rotor entropy for soft modes, at 1 mol/L. Each state is the lowest arrangement that was found for it, with no symmetry number or entropy of conformers, so values are for one bond. Changes of conformer and of hydrogen bonds, the moves of protons away from an intermediate's centre or within the reactants' and products' complexes, and a metal's uptake of water are all taken to be fast.", "barriers_and_rates": "The barrier is the largest rise in free energy along the path, from the separate reactants, their complex, or any intermediate that is reached before that rise's top. B3LYP-D4, with estimated thermal terms, judges which minima off the path are so reached. But where such a minimum seemed deep enough to raise the barrier, and its way in lay within about 30 kJ/mol of that top, ωB97M-V at 25 °C settles it for all methods. Every method's barrier is along the path that is lowest by ωB97M-V, which needn't be its own lowest. Rates are Eyring's, with no tunnelling or recrossing. The continuum is that of pure water at 25 °C at every temperature, which is a rough stand-in for a hot or concentrated bath, and its own entropy is counted in the energy. Bringing molecules together costs a gas's entropy here, so a barrier from the separate reactants probably grows too fast with temperature, by roughly 15 kJ/mol in 100 K, and these rates give no reliable activation energy."}, "known_errors": "These calculations missed their check against measurements, in every method. On 31 measured rates of molecules in water, ωB97M-V's barriers are 13 kJ/mol (17%) off on average, which is over a hundredfold in rate. It orders 49 of 53 clearly different pairs of molecules' rates rightly, but its differences are about as far off as the measured ones are large. Against 19 etch rates of Si, Ge and their compounds, each taken as one site's barrier, it's 27 kJ/mol (30%) off, and orders only 16 of 21 clear pairs rightly, so it doesn't predict selectivities. Its 22 activation energies are 30 kJ/mol (51%) too low on average. No molecule tested an oxidation, fluoride's attack on Si, or any bond of Si or Ge but Si–O, and nothing tested HfO₂, ZrO₂, a low-k film or any III–V compound but AlN. For Si–O bonds, ωB97M-V's barriers are 13 kJ/mol (19%) too high on average for four methylsiloxanes with H₃O⁺ and OH⁻, but 30 (30%) too low against six etch rates of silica. In our own tests, three new searches in place of the one, with an earlier and less thorough way of following them up, moved 102 barriers by 4 kJ/mol (6%) on average, 13 of them by over 10, and by at most 26. Converging and vibrating the structures again in a triple-zeta basis on every atom moved 21 smaller cases' barriers by 1.2 kJ/mol (1.4%) on average, and by at most 4. The forces leave out the grid's response. Adding it, on a finer grid, moved 34 structures' free energies by 0.3 kJ/mol on average (0.4% of a typical barrier), and by at most 3.", "separate_reactants": {"about": "The zero of every level is the cluster alone at 1 mol/L, and the etchant together with its waters at 1 mol/L, each in the continuum. The etchant's waters are arranged as in a further search, for forms with fewer hydrogen bonds, whose softer vibrations lower the free energy. ", "cluster": {"centre": "Si2", "centre's_charge": 2.16, "centre's_neighbours": [{"atoms": "Si2–O5", "group": "O(Si), which leaves", "length_ang": 1.569, "bond_order": 0.81, "charge": -1.02, "hydrogen_bonds_accepted": 0}, {"atoms": "Si2–F1", "group": "F", "length_ang": 1.585, "bond_order": 0.66, "charge": -0.57, "hydrogen_bonds_accepted": 0, "angle_from_the_leaving_atom": 112}, {"atoms": "Si2–F3", "group": "F", "length_ang": 1.586, "bond_order": 0.66, "charge": -0.57, "hydrogen_bonds_accepted": 0, "angle_from_the_leaving_atom": 112}, {"atoms": "Si2–F4", "group": "F", "length_ang": 1.586, "bond_order": 0.66, "charge": -0.57, "hydrogen_bonds_accepted": 0, "angle_from_the_leaving_atom": 112}], "highest_filled_eV": -11.712, "lowest_empty_eV": 0.612}, "etchant_with_its_waters": {"molecules": "HO₂⁻ + 3 H₂O", "highest_filled_eV": -8.871, "imaginary_modes_counted_as_real_per_cm": ["54i"]}}, "mechanism": "associative: the centre takes a new group, and the bond breaks afterwards", "lowest_path_found": [{"point": "held point 1", "what": "No lower saddle was found for this part, in which Si2–O7 forms. In its place this is the structure relaxed with Si2–O7 held apart, from which DFT falls to the bonded side when it's let go.", "force_left_on_that_bond_eV_per_ang": 0.09, "free_energy_at_25_C_kJ_per_mol": {"ωB97M-V": 29.8, "PBE0-D3(BJ)": 34.1, "r²SCAN-D4": 27.0, "LC-ωPBE-D3(BJ)": 34.1, "CCSD(T)": 33.1, "ωB97M-V in C-PCM": 33.8}, "energy_without_thermal_terms_by_ωB97M-V_kJ_per_mol": -26.9, "centre": "Si2", "centre's_charge": 2.13, "centre's_neighbours": [{"atoms": "Si2–O5", "group": "O(Si), which leaves", "length_ang": 1.569, "bond_order": 0.81, "charge": -1.01, "hydrogen_bonds_accepted": 0}, {"atoms": "Si2–F1", "group": "F", "length_ang": 1.588, "bond_order": 0.66, "charge": -0.57, "hydrogen_bonds_accepted": 0, "angle_from_the_leaving_atom": 110}, {"atoms": "Si2–F3", "group": "F", "length_ang": 1.587, "bond_order": 0.66, "charge": -0.56, "hydrogen_bonds_accepted": 0, "angle_from_the_leaving_atom": 113}, {"atoms": "Si2–F4", "group": "F", "length_ang": 1.586, "bond_order": 0.66, "charge": -0.56, "hydrogen_bonds_accepted": 0, "angle_from_the_leaving_atom": 114}, {"atoms": "Si2–O7", "group": "O(O)", "length_ang": 3.367, "bond_order": 0, "charge": -0.54, "hydrogen_bonds_accepted": 3, "angle_from_the_leaving_atom": 73}]}, {"point": "intermediate 1", "what": "an adduct", "molecules": "Si₂H₄O₃F₃⁻ + 3 H₂O", "free_energy_at_25_C_kJ_per_mol": {"ωB97M-V": -44.9, "PBE0-D3(BJ)": -39.1, "r²SCAN-D4": -45.3, "LC-ωPBE-D3(BJ)": -41.0, "CCSD(T)": -34.9, "ωB97M-V in C-PCM": -49.4}, "energy_without_thermal_terms_by_ωB97M-V_kJ_per_mol": -126.0, "centre": "Si2", "centre's_charge": 1.99, "centre's_neighbours": [{"atoms": "Si2–O5", "group": "O(Si), which leaves", "length_ang": 1.657, "bond_order": 0.68, "charge": -1.03, "hydrogen_bonds_accepted": 0}, {"atoms": "Si2–F1", "group": "F", "length_ang": 1.674, "bond_order": 0.53, "charge": -0.64, "hydrogen_bonds_accepted": 0, "angle_from_the_leaving_atom": 92}, {"atoms": "Si2–F3", "group": "F", "length_ang": 1.643, "bond_order": 0.59, "charge": -0.6, "hydrogen_bonds_accepted": 0, "angle_from_the_leaving_atom": 118}, {"atoms": "Si2–F4", "group": "F", "length_ang": 1.706, "bond_order": 0.49, "charge": -0.64, "hydrogen_bonds_accepted": 0, "angle_from_the_leaving_atom": 92}, {"atoms": "Si2–O7", "group": "O(O)", "length_ang": 1.716, "bond_order": 0.63, "charge": -0.54, "hydrogen_bonds_accepted": 1, "angle_from_the_leaving_atom": 121}]}, {"point": "saddle 1", "what": "Between the two ends of its descents, Si2–O10 forms.", "unstable_mode_per_cm": "75i", "that_mode_mostly_changes": ["Si2–O10"], "free_energy_at_25_C_kJ_per_mol": {"ωB97M-V": -26.2, "PBE0-D3(BJ)": -15.3, "r²SCAN-D4": -25.4, "LC-ωPBE-D3(BJ)": -19.8, "CCSD(T)": -16.8, "ωB97M-V in C-PCM": -30.3}, "energy_without_thermal_terms_by_ωB97M-V_kJ_per_mol": -105.6, "centre": "Si2", "centre's_charge": 1.99, "centre's_neighbours": [{"atoms": "Si2–O5", "group": "O(Si), which leaves", "length_ang": 1.676, "bond_order": 0.64, "charge": -1.02, "hydrogen_bonds_accepted": 0}, {"atoms": "Si2–F1", "group": "F", "length_ang": 1.682, "bond_order": 0.54, "charge": -0.62, "hydrogen_bonds_accepted": 0, "angle_from_the_leaving_atom": 91}, {"atoms": "Si2–F3", "group": "F", "length_ang": 1.635, "bond_order": 0.58, "charge": -0.61, "hydrogen_bonds_accepted": 0, "angle_from_the_leaving_atom": 107}, {"atoms": "Si2–F4", "group": "F", "length_ang": 1.651, "bond_order": 0.57, "charge": -0.6, "hydrogen_bonds_accepted": 0, "angle_from_the_leaving_atom": 147}, {"atoms": "Si2–O8", "group": "O(O)", "length_ang": 1.773, "bond_order": 0.54, "charge": -0.54, "hydrogen_bonds_accepted": 1, "angle_from_the_leaving_atom": 90}, {"atoms": "Si2–O10", "group": "OH₂", "length_ang": 2.945, "bond_order": 0.06, "charge": -0.8, "hydrogen_bonds_accepted": 0, "angle_from_the_leaving_atom": 76}]}, {"point": "intermediate 2", "what": "an adduct", "molecules": "Si₂H₆O₄F₃⁻ + 2 H₂O", "free_energy_at_25_C_kJ_per_mol": {"ωB97M-V": -33.6, "PBE0-D3(BJ)": -23.1, "r²SCAN-D4": -34.1, "LC-ωPBE-D3(BJ)": -29.3, "CCSD(T)": -20.4, "ωB97M-V in C-PCM": -39.1}, "energy_without_thermal_terms_by_ωB97M-V_kJ_per_mol": -122.2, "centre": "Si2", "centre's_charge": 1.93, "centre's_neighbours": [{"atoms": "Si2–O5", "group": "O(Si), which leaves", "length_ang": 1.727, "bond_order": 0.56, "charge": -1.02, "hydrogen_bonds_accepted": 1}, {"atoms": "Si2–F1", "group": "F", "length_ang": 1.695, "bond_order": 0.51, "charge": -0.64, "hydrogen_bonds_accepted": 0, "angle_from_the_leaving_atom": 92}, {"atoms": "Si2–F3", "group": "F", "length_ang": 1.68, "bond_order": 0.52, "charge": -0.63, "hydrogen_bonds_accepted": 0, "angle_from_the_leaving_atom": 170}, {"atoms": "Si2–F4", "group": "F", "length_ang": 1.685, "bond_order": 0.53, "charge": -0.64, "hydrogen_bonds_accepted": 0, "angle_from_the_leaving_atom": 95}, {"atoms": "Si2–O7", "group": "O(O)", "length_ang": 1.8, "bond_order": 0.52, "charge": -0.54, "hydrogen_bonds_accepted": 1, "angle_from_the_leaving_atom": 91}, {"atoms": "Si2–O11", "group": "OH₂", "length_ang": 1.959, "bond_order": 0.36, "charge": -0.7, "hydrogen_bonds_accepted": 0, "angle_from_the_leaving_atom": 86}]}, {"point": "saddle 2", "what": "Between the two ends of its descents, H15 moves from O10 to O9, H18 moves from O11 to O10 and H20 moves from O9 to O7.", "unstable_mode_per_cm": "730i", "that_mode_mostly_changes": ["O10–H15", "O9–H15"], "free_energy_at_25_C_kJ_per_mol": {"ωB97M-V": -4.5, "PBE0-D3(BJ)": -1.4, "r²SCAN-D4": -19.7, "LC-ωPBE-D3(BJ)": -4.8, "CCSD(T)": 16.5, "ωB97M-V in C-PCM": -5.6}, "energy_without_thermal_terms_by_ωB97M-V_kJ_per_mol": -84.6, "centre": "Si2", "centre's_charge": 1.91, "centre's_neighbours": [{"atoms": "Si2–O5", "group": "O(Si), which leaves", "length_ang": 1.752, "bond_order": 0.54, "charge": -1.01, "hydrogen_bonds_accepted": 1}, {"atoms": "Si2–F1", "group": "F", "length_ang": 1.708, "bond_order": 0.49, "charge": -0.66, "hydrogen_bonds_accepted": 0, "angle_from_the_leaving_atom": 91}, {"atoms": "Si2–F3", "group": "F", "length_ang": 1.71, "bond_order": 0.5, "charge": -0.64, "hydrogen_bonds_accepted": 0, "angle_from_the_leaving_atom": 92}, {"atoms": "Si2–F4", "group": "F", "length_ang": 1.717, "bond_order": 0.49, "charge": -0.66, "hydrogen_bonds_accepted": 0, "angle_from_the_leaving_atom": 91}, {"atoms": "Si2–O7", "group": "O(O)", "length_ang": 1.867, "bond_order": 0.45, "charge": -0.51, "hydrogen_bonds_accepted": 1, "angle_from_the_leaving_atom": 89}, {"atoms": "Si2–O11", "group": "OH", "length_ang": 1.769, "bond_order": 0.54, "charge": -0.85, "hydrogen_bonds_accepted": 1, "angle_from_the_leaving_atom": 174}], "other_changing_bonds": [{"atoms": "O7–H20", "length_ang": 1.474, "bond_order": 0.21}, {"atoms": "O9–H15", "length_ang": 1.21, "bond_order": 0.42}, {"atoms": "O9–H20", "length_ang": 1.047, "bond_order": 0.62}, {"atoms": "O10–H15", "length_ang": 1.21, "bond_order": 0.42}, {"atoms": "O10–H18", "length_ang": 1.047, "bond_order": 0.62}, {"atoms": "O11–H18", "length_ang": 1.477, "bond_order": 0.22}]}, {"point": "intermediate 3", "what": "an adduct", "molecules": "Si₂H₆O₄F₃⁻ + 2 H₂O", "free_energy_at_25_C_kJ_per_mol": {"ωB97M-V": -37.0, "PBE0-D3(BJ)": -24.5, "r²SCAN-D4": -36.2, "LC-ωPBE-D3(BJ)": -29.5, "CCSD(T)": -23.1, "ωB97M-V in C-PCM": -43.5}, "energy_without_thermal_terms_by_ωB97M-V_kJ_per_mol": -123.4, "centre": "Si2", "centre's_charge": 1.95, "centre's_neighbours": [{"atoms": "Si2–O5", "group": "O(Si), which leaves", "length_ang": 1.717, "bond_order": 0.59, "charge": -1.0, "hydrogen_bonds_accepted": 1}, {"atoms": "Si2–F1", "group": "F", "length_ang": 1.689, "bond_order": 0.52, "charge": -0.64, "hydrogen_bonds_accepted": 0, "angle_from_the_leaving_atom": 89}, {"atoms": "Si2–F3", "group": "F", "length_ang": 1.69, "bond_order": 0.51, "charge": -0.63, "hydrogen_bonds_accepted": 0, "angle_from_the_leaving_atom": 90}, {"atoms": "Si2–F4", "group": "F", "length_ang": 1.655, "bond_order": 0.56, "charge": -0.62, "hydrogen_bonds_accepted": 0, "angle_from_the_leaving_atom": 100}, {"atoms": "Si2–O7", "group": "OH(O)", "length_ang": 2.349, "bond_order": 0.18, "charge": -0.4, "hydrogen_bonds_accepted": 0, "angle_from_the_leaving_atom": 79}, {"atoms": "Si2–O11", "group": "OH", "length_ang": 1.725, "bond_order": 0.62, "charge": -0.89, "hydrogen_bonds_accepted": 1, "angle_from_the_leaving_atom": 160}]}, {"point": "saddle 3", "what": "Between the two ends of its descents, H18 moves from O8 to O9, H19 moves from O9 to O10 and H21 moves from O10 to O5.", "unstable_mode_per_cm": "497i", "that_mode_mostly_changes": ["O9–H19", "O10–H19"], "free_energy_at_25_C_kJ_per_mol": {"ωB97M-V": 1.6, "PBE0-D3(BJ)": 6.5, "r²SCAN-D4": -10.9, "LC-ωPBE-D3(BJ)": 1.3, "CCSD(T)": 23.3, "ωB97M-V in C-PCM": 1.8}, "energy_without_thermal_terms_by_ωB97M-V_kJ_per_mol": -84.0, "centre": "Si2", "centre's_charge": 1.91, "centre's_neighbours": [{"atoms": "Si2–O5", "group": "O(Si), which leaves", "length_ang": 1.791, "bond_order": 0.49, "charge": -0.99, "hydrogen_bonds_accepted": 1}, {"atoms": "Si2–F1", "group": "F", "length_ang": 1.698, "bond_order": 0.5, "charge": -0.64, "hydrogen_bonds_accepted": 0, "angle_from_the_leaving_atom": 90}, {"atoms": "Si2–F3", "group": "F", "length_ang": 1.717, "bond_order": 0.5, "charge": -0.66, "hydrogen_bonds_accepted": 0, "angle_from_the_leaving_atom": 179}, {"atoms": "Si2–F4", "group": "F", "length_ang": 1.704, "bond_order": 0.51, "charge": -0.65, "hydrogen_bonds_accepted": 0, "angle_from_the_leaving_atom": 91}, {"atoms": "Si2–O8", "group": "O(O)", "length_ang": 1.868, "bond_order": 0.45, "charge": -0.52, "hydrogen_bonds_accepted": 1, "angle_from_the_leaving_atom": 91}, {"atoms": "Si2–O11", "group": "OH", "length_ang": 1.754, "bond_order": 0.55, "charge": -0.9, "hydrogen_bonds_accepted": 1, "angle_from_the_leaving_atom": 88}], "other_changing_bonds": [{"atoms": "O5–H21", "length_ang": 1.497, "bond_order": 0.19}, {"atoms": "O8–H18", "length_ang": 1.5, "bond_order": 0.2}, {"atoms": "O9–H18", "length_ang": 1.039, "bond_order": 0.64}, {"atoms": "O9–H19", "length_ang": 1.256, "bond_order": 0.38}, {"atoms": "O10–H19", "length_ang": 1.165, "bond_order": 0.46}, {"atoms": "O10–H21", "length_ang": 1.039, "bond_order": 0.64}]}, {"point": "intermediate 4", "what": "an adduct", "molecules": "Si₂H₆O₄F₃⁻ + 2 H₂O", "free_energy_at_25_C_kJ_per_mol": {"ωB97M-V": -14.5, "PBE0-D3(BJ)": -3.9, "r²SCAN-D4": -14.5, "LC-ωPBE-D3(BJ)": -11.0, "CCSD(T)": 1.8, "ωB97M-V in C-PCM": -21.7}, "energy_without_thermal_terms_by_ωB97M-V_kJ_per_mol": -102.9, "centre": "Si2", "centre's_charge": 1.93, "centre's_neighbours": [{"atoms": "Si2–O5", "group": "OH(Si), which leaves", "length_ang": 1.937, "bond_order": 0.35, "charge": -0.84, "hydrogen_bonds_accepted": 0}, {"atoms": "Si2–F1", "group": "F", "length_ang": 1.681, "bond_order": 0.52, "charge": -0.63, "hydrogen_bonds_accepted": 0, "angle_from_the_leaving_atom": 86}, {"atoms": "Si2–F3", "group": "F", "length_ang": 1.688, "bond_order": 0.53, "charge": -0.64, "hydrogen_bonds_accepted": 0, "angle_from_the_leaving_atom": 178}, {"atoms": "Si2–F4", "group": "F", "length_ang": 1.694, "bond_order": 0.52, "charge": -0.65, "hydrogen_bonds_accepted": 0, "angle_from_the_leaving_atom": 87}, {"atoms": "Si2–O8", "group": "O(O)", "length_ang": 1.806, "bond_order": 0.51, "charge": -0.54, "hydrogen_bonds_accepted": 1, "angle_from_the_leaving_atom": 89}, {"atoms": "Si2–O10", "group": "OH", "length_ang": 1.736, "bond_order": 0.56, "charge": -0.89, "hydrogen_bonds_accepted": 1, "angle_from_the_leaving_atom": 84}]}, {"point": "saddle 4", "what": "Between the two ends of its descents, Si2–O5 breaks.", "unstable_mode_per_cm": "47i", "that_mode_mostly_changes": ["Si2–O5"], "free_energy_at_25_C_kJ_per_mol": {"ωB97M-V": -15.4, "PBE0-D3(BJ)": -4.8, "r²SCAN-D4": -14.8, "LC-ωPBE-D3(BJ)": -8.7, "CCSD(T)": -3.1, "ωB97M-V in C-PCM": -22.8}, "energy_without_thermal_terms_by_ωB97M-V_kJ_per_mol": -96.5, "note": "By ωB97M-V, with the thermal terms, it lies under a neighbouring minimum, and so is no barrier from that side.", "centre": "Si2", "centre's_charge": 1.98, "centre's_neighbours": [{"atoms": "Si2–O5", "group": "OH(Si), which leaves", "length_ang": 2.718, "bond_order": 0.08, "charge": -0.9, "hydrogen_bonds_accepted": 0}, {"atoms": "Si2–F1", "group": "F", "length_ang": 1.656, "bond_order": 0.56, "charge": -0.61, "hydrogen_bonds_accepted": 0, "angle_from_the_leaving_atom": 75}, {"atoms": "Si2–F3", "group": "F", "length_ang": 1.642, "bond_order": 0.57, "charge": -0.61, "hydrogen_bonds_accepted": 0, "angle_from_the_leaving_atom": 175}, {"atoms": "Si2–F4", "group": "F", "length_ang": 1.678, "bond_order": 0.54, "charge": -0.63, "hydrogen_bonds_accepted": 0, "angle_from_the_leaving_atom": 81}, {"atoms": "Si2–O8", "group": "O(O)", "length_ang": 1.769, "bond_order": 0.54, "charge": -0.54, "hydrogen_bonds_accepted": 1, "angle_from_the_leaving_atom": 85}, {"atoms": "Si2–O10", "group": "OH", "length_ang": 1.686, "bond_order": 0.65, "charge": -0.9, "hydrogen_bonds_accepted": 0, "angle_from_the_leaving_atom": 78}]}, {"point": "the products' complex", "molecules": "SiH₂O₃F₃⁻ + SiH₄O + 2 H₂O", "free_energy_at_25_C_kJ_per_mol": {"ωB97M-V": -33.1, "PBE0-D3(BJ)": -28.8, "r²SCAN-D4": -34.7, "LC-ωPBE-D3(BJ)": -29.7, "CCSD(T)": -23.3, "ωB97M-V in C-PCM": -37.1}, "energy_without_thermal_terms_by_ωB97M-V_kJ_per_mol": -117.4, "centre": "Si2", "centre's_charge": 1.99, "centre's_neighbours": [{"atoms": "Si2–O5", "group": "OH(Si), which leaves", "length_ang": 3.763, "bond_order": 0, "charge": -0.9, "hydrogen_bonds_accepted": 1}, {"atoms": "Si2–F1", "group": "F", "length_ang": 1.689, "bond_order": 0.5, "charge": -0.65, "hydrogen_bonds_accepted": 0}, {"atoms": "Si2–F3", "group": "F", "length_ang": 1.642, "bond_order": 0.59, "charge": -0.61, "hydrogen_bonds_accepted": 0}, {"atoms": "Si2–F4", "group": "F", "length_ang": 1.686, "bond_order": 0.52, "charge": -0.63, "hydrogen_bonds_accepted": 0}, {"atoms": "Si2–O7", "group": "O(O)", "length_ang": 1.707, "bond_order": 0.65, "charge": -0.57, "hydrogen_bonds_accepted": 0}, {"atoms": "Si2–O11", "group": "OH", "length_ang": 1.677, "bond_order": 0.68, "charge": -0.88, "hydrogen_bonds_accepted": 1}]}], "barrier": {"at_25_C_kJ_per_mol": {"ωB97M-V": 61.5, "PBE0-D3(BJ)": 59.7, "r²SCAN-D4": 47.0, "LC-ωPBE-D3(BJ)": 56.7, "CCSD(T)": 74.0, "ωB97M-V in C-PCM": 66.9}, "range_over_the_methods_kJ_per_mol": 27.0, "that_range_as_percent_of_ωB97M-V's_barrier": 44, "by_ωB97M-V_it_runs": "from intermediate 5, a side well that is reached more easily than that top, to saddle 3", "its_parts_by_ωB97M-V_kJ_per_mol": {"energy_in_a_vacuum": 125.4, "the_continuum": -65.0, "zero_point_energy": -9.6, "thermal_enthalpy": -7.3, "minus_T_times_entropy": 17.9}, "the_same_rise_by_the_structures'_B3LYP-D4_kJ_per_mol": 58.9}, "rates": [{"celsius": 25, "barrier_by_ωB97M-V_kJ_per_mol": 61.5, "log10_of_the_rate_per_second_with_1_mol_per_L_of_etchant": {"ωB97M-V": 2.0, "PBE0-D3(BJ)": 2.3, "r²SCAN-D4": 4.6, "LC-ωPBE-D3(BJ)": 2.9, "CCSD(T)": -0.2, "ωB97M-V in C-PCM": 1.1}}, {"celsius": 80, "barrier_by_ωB97M-V_kJ_per_mol": 64.3, "log10_of_the_rate_per_second_with_1_mol_per_L_of_etchant": {"ωB97M-V": 3.4, "PBE0-D3(BJ)": 3.6, "r²SCAN-D4": 5.5, "LC-ωPBE-D3(BJ)": 4.1, "CCSD(T)": 1.5, "ωB97M-V in C-PCM": 2.6}}], "no_reactants'_complex": "By ωB97M-V at 25 °C, the lowest that was found lies above both the separate reactants and a saddle or held point that leads on from it, so it's left out, and the path starts from the separate reactants.", "another_path": {"mechanism": "associative: the centre takes a new group, and the bond breaks afterwards", "points": ["held point 1", "intermediate 1", "saddle 1", "intermediate 2", {"point": "saddle 5", "what": "Between the two ends of its descents, H18 moves from O10 to O9, H19 moves from O9 to O11 and H21 moves from O11 to O5.", "unstable_mode_per_cm": "606i", "that_mode_mostly_changes": ["O9–H19", "O11–H19"], "free_energy_at_25_C_kJ_per_mol": {"ωB97M-V": 4.2, "PBE0-D3(BJ)": 9.0, "r²SCAN-D4": -7.8, "LC-ωPBE-D3(BJ)": 4.2, "CCSD(T)": 26.0, "ωB97M-V in C-PCM": 9.2}, "energy_without_thermal_terms_by_ωB97M-V_kJ_per_mol": -80.3, "centre": "Si2", "centre's_charge": 1.91, "centre's_neighbours": [{"atoms": "Si2–O5", "group": "O(Si), which leaves", "length_ang": 1.794, "bond_order": 0.5, "charge": -0.98, "hydrogen_bonds_accepted": 1}, {"atoms": "Si2–F1", "group": "F", "length_ang": 1.701, "bond_order": 0.5, "charge": -0.66, "hydrogen_bonds_accepted": 0, "angle_from_the_leaving_atom": 89}, {"atoms": "Si2–F3", "group": "F", "length_ang": 1.726, "bond_order": 0.47, "charge": -0.64, "hydrogen_bonds_accepted": 0, "angle_from_the_leaving_atom": 89}, {"atoms": "Si2–F4", "group": "F", "length_ang": 1.7, "bond_order": 0.51, "charge": -0.64, "hydrogen_bonds_accepted": 0, "angle_from_the_leaving_atom": 91}, {"atoms": "Si2–O8", "group": "O(O)", "length_ang": 1.811, "bond_order": 0.53, "charge": -0.59, "hydrogen_bonds_accepted": 0, "angle_from_the_leaving_atom": 176}, {"atoms": "Si2–O10", "group": "OH", "length_ang": 1.795, "bond_order": 0.5, "charge": -0.84, "hydrogen_bonds_accepted": 2, "angle_from_the_leaving_atom": 93}], "other_changing_bonds": [{"atoms": "O5–H21", "length_ang": 1.523, "bond_order": 0.18}, {"atoms": "O9–H18", "length_ang": 1.033, "bond_order": 0.64}, {"atoms": "O9–H19", "length_ang": 1.233, "bond_order": 0.4}, {"atoms": "O10–H18", "length_ang": 1.521, "bond_order": 0.19}, {"atoms": "O11–H19", "length_ang": 1.187, "bond_order": 0.44}, {"atoms": "O11–H21", "length_ang": 1.033, "bond_order": 0.65}]}, "intermediate 4", "saddle 4", "the products' complex"], "barrier_at_25_C_kJ_per_mol": {"ωB97M-V": 64.1, "PBE0-D3(BJ)": 62.2, "r²SCAN-D4": 50.1, "LC-ωPBE-D3(BJ)": 59.6, "CCSD(T)": 76.7, "ωB97M-V in C-PCM": 74.3}}, "other_minima": [{"point": "intermediate 5", "what": "an adduct", "molecules": "Si₂H₄O₂F₃⁻ + H₂O₂ + 2 H₂O", "free_energy_at_25_C_kJ_per_mol": {"ωB97M-V": -59.9, "PBE0-D3(BJ)": -53.2, "r²SCAN-D4": -57.9, "LC-ωPBE-D3(BJ)": -55.4, "CCSD(T)": -50.7, "ωB97M-V in C-PCM": -65.1}, "energy_without_thermal_terms_by_ωB97M-V_kJ_per_mol": -144.4, "centre": "Si2", "centre's_charge": 1.99, "centre's_neighbours": [{"atoms": "Si2–O5", "group": "O(Si), which leaves", "length_ang": 1.674, "bond_order": 0.64, "charge": -1.01, "hydrogen_bonds_accepted": 1}, {"atoms": "Si2–F1", "group": "F", "length_ang": 1.643, "bond_order": 0.59, "charge": -0.61, "hydrogen_bonds_accepted": 0, "angle_from_the_leaving_atom": 117}, {"atoms": "Si2–F3", "group": "F", "length_ang": 1.734, "bond_order": 0.47, "charge": -0.62, "hydrogen_bonds_accepted": 1, "angle_from_the_leaving_atom": 89}, {"atoms": "Si2–F4", "group": "F", "length_ang": 1.706, "bond_order": 0.5, "charge": -0.64, "hydrogen_bonds_accepted": 0, "angle_from_the_leaving_atom": 91}, {"atoms": "Si2–O10", "group": "OH", "length_ang": 1.652, "bond_order": 0.75, "charge": -0.93, "hydrogen_bonds_accepted": 0, "angle_from_the_leaving_atom": 122}]}], "ways_into_side_wells": [{"from": "intermediate 3", "to": "intermediate 5", "point": "saddle 6", "what": "Between the two ends of its descents, Si2–O8 breaks.", "unstable_mode_per_cm": "50i", "that_mode_mostly_changes": ["Si2–O8"], "free_energy_at_25_C_kJ_per_mol": {"ωB97M-V": -30.6, "PBE0-D3(BJ)": -20.1, "r²SCAN-D4": -28.4, "LC-ωPBE-D3(BJ)": -24.8, "CCSD(T)": -18.9, "ωB97M-V in C-PCM": -37.5}, "energy_without_thermal_terms_by_ωB97M-V_kJ_per_mol": -119.4, "centre": "Si2", "centre's_charge": 1.98, "centre's_neighbours": [{"atoms": "Si2–O5", "group": "O(Si), which leaves", "length_ang": 1.717, "bond_order": 0.58, "charge": -1.01, "hydrogen_bonds_accepted": 1}, {"atoms": "Si2–F1", "group": "F", "length_ang": 1.663, "bond_order": 0.56, "charge": -0.62, "hydrogen_bonds_accepted": 0, "angle_from_the_leaving_atom": 88}, {"atoms": "Si2–F3", "group": "F", "length_ang": 1.695, "bond_order": 0.53, "charge": -0.64, "hydrogen_bonds_accepted": 0, "angle_from_the_leaving_atom": 166}, {"atoms": "Si2–F4", "group": "F", "length_ang": 1.641, "bond_order": 0.57, "charge": -0.61, "hydrogen_bonds_accepted": 0, "angle_from_the_leaving_atom": 98}, {"atoms": "Si2–O8", "group": "OH(O)", "length_ang": 2.778, "bond_order": 0.08, "charge": -0.43, "hydrogen_bonds_accepted": 0, "angle_from_the_leaving_atom": 84}, {"atoms": "Si2–O10", "group": "OH", "length_ang": 1.71, "bond_order": 0.63, "charge": -0.89, "hydrogen_bonds_accepted": 1, "angle_from_the_leaving_atom": 89}]}, {"from": "intermediate 4", "to": "an adduct", "point": "saddle 7", "what": "Between the two ends of its descents, H16 moves from O5 to O9.", "unstable_mode_per_cm": "67, which isn't imaginary", "that_mode_mostly_changes": ["O5–H16", "O9–H16"], "free_energy_at_25_C_kJ_per_mol": {"ωB97M-V": 1.6, "PBE0-D3(BJ)": 8.3, "r²SCAN-D4": -8.7, "LC-ωPBE-D3(BJ)": 3.4, "CCSD(T)": 21.7, "ωB97M-V in C-PCM": 3.9}, "energy_without_thermal_terms_by_ωB97M-V_kJ_per_mol": -85.9, "centre": "Si2", "centre's_charge": 1.91, "centre's_neighbours": [{"atoms": "Si2–O5", "group": "O(Si), which leaves", "length_ang": 1.807, "bond_order": 0.48, "charge": -0.94, "hydrogen_bonds_accepted": 1}, {"atoms": "Si2–F1", "group": "F", "length_ang": 1.708, "bond_order": 0.49, "charge": -0.66, "hydrogen_bonds_accepted": 0, "angle_from_the_leaving_atom": 89}, {"atoms": "Si2–F3", "group": "F", "length_ang": 1.712, "bond_order": 0.48, "charge": -0.64, "hydrogen_bonds_accepted": 0, "angle_from_the_leaving_atom": 89}, {"atoms": "Si2–F4", "group": "F", "length_ang": 1.703, "bond_order": 0.51, "charge": -0.65, "hydrogen_bonds_accepted": 0, "angle_from_the_leaving_atom": 91}, {"atoms": "Si2–O7", "group": "O(O)", "length_ang": 1.852, "bond_order": 0.47, "charge": -0.54, "hydrogen_bonds_accepted": 1, "angle_from_the_leaving_atom": 83}, {"atoms": "Si2–O11", "group": "OH", "length_ang": 1.748, "bond_order": 0.58, "charge": -0.91, "hydrogen_bonds_accepted": 1, "angle_from_the_leaving_atom": 175}], "other_changing_bonds": [{"atoms": "O5–H16", "length_ang": 1.344, "bond_order": 0.29}, {"atoms": "O9–H16", "length_ang": 1.104, "bond_order": 0.53}]}, {"from": "an adduct", "to": "intermediate 5", "point": "saddle 8", "what": "Between the two ends of its descents, Si2–O7 breaks, H15 moves from O10 to O7 and H21 moves from O9 to O10.", "unstable_mode_per_cm": "410i", "that_mode_mostly_changes": ["O10–H21", "O9–H21"], "free_energy_at_25_C_kJ_per_mol": {"ωB97M-V": 7.7, "PBE0-D3(BJ)": 14.6, "r²SCAN-D4": -4.2, "LC-ωPBE-D3(BJ)": 9.7, "CCSD(T)": 29.2, "ωB97M-V in C-PCM": 14.1}, "energy_without_thermal_terms_by_ωB97M-V_kJ_per_mol": -76.4, "centre": "Si2", "centre's_charge": 1.9, "centre's_neighbours": [{"atoms": "Si2–O5", "group": "O(Si), which leaves", "length_ang": 1.784, "bond_order": 0.49, "charge": -0.98, "hydrogen_bonds_accepted": 1}, {"atoms": "Si2–F1", "group": "F", "length_ang": 1.71, "bond_order": 0.49, "charge": -0.66, "hydrogen_bonds_accepted": 0, "angle_from_the_leaving_atom": 89}, {"atoms": "Si2–F3", "group": "F", "length_ang": 1.708, "bond_order": 0.48, "charge": -0.64, "hydrogen_bonds_accepted": 0, "angle_from_the_leaving_atom": 91}, {"atoms": "Si2–F4", "group": "F", "length_ang": 1.733, "bond_order": 0.48, "charge": -0.62, "hydrogen_bonds_accepted": 1, "angle_from_the_leaving_atom": 171}, {"atoms": "Si2–O7", "group": "O(O)", "length_ang": 1.877, "bond_order": 0.46, "charge": -0.51, "hydrogen_bonds_accepted": 1, "angle_from_the_leaving_atom": 83}, {"atoms": "Si2–O11", "group": "OH", "length_ang": 1.73, "bond_order": 0.61, "charge": -0.96, "hydrogen_bonds_accepted": 0, "angle_from_the_leaving_atom": 96}], "other_changing_bonds": [{"atoms": "O7–H15", "length_ang": 1.521, "bond_order": 0.19}, {"atoms": "O9–H21", "length_ang": 1.144, "bond_order": 0.48}, {"atoms": "O10–H15", "length_ang": 1.033, "bond_order": 0.65}, {"atoms": "O10–H21", "length_ang": 1.288, "bond_order": 0.35}]}], "net_reaction": {"about": "That bond's reaction with the neutral reagent, between separate molecules in the continuum with no explicit water, each at 1 mol/L but for water, which is pure. Against eight measured equilibria, ωB97M-V's net reactions are 28 kJ/mol (109%) too favourable for the four in which HF replaces a borate's OH, and 6 (47%) off on average for the rest.", "smiles": "F[Si](F)(F)O[SiH3] + OO >> OO[Si](F)(F)F + O[SiH3]", "free_energy_at_25_C_kJ_per_mol": {"ωB97M-V": 42.6, "PBE0-D3(BJ)": 44.5, "r²SCAN-D4": 39.1, "LC-ωPBE-D3(BJ)": 48.2, "CCSD(T)": 43.8, "ωB97M-V in C-PCM": 42.5}, "energy_without_thermal_terms_by_ωB97M-V_kJ_per_mol": 44.7}, "other_saddles_or_held_points": {"about": "These are the structures' own B3LYP-D4 energies, with no thermal terms, above the separate reactants. None is on the paths above.", "list": [{"between": ["intermediate 5", "intermediate 2"], "is_a_saddle": true, "energy_kJ_per_mol": -74.8, "changing_bonds_ang": ["Si–O 1.89", "O–H 1.47", "O–H 1.05", "O–H 1.22", "O–H 1.46", "O–H 1.05", "O–H 1.20"]}]}, "starts_in_the_search": 8223, "doubts": ["Some of these results are doubtful; see the notes after them."], "series": ["Si–OSiH₃, with OH or F on the centre, in which what changes is the number of F groups on the centre", "Si–OSiH₃, with F or OSiH₃ on the centre, in which what changes is the number of OSiH₃ groups on the centre", "SiF₃ bound to another Si through O, in which what changes is the group that leaves", "Si–OSiH₃, with F or CH₃ on the centre, in which what changes is the number of CH₃ groups on the centre", "SiF₃ bound to SiH₃ through a bridge, in which what changes is the bridge", "SiF₃–OSiH₃ with each etchant"], "structures_ang": {"the separate cluster": ["F -0.840 -1.371 2.127", "Si -1.008 -0.107 1.184", "F -0.867 1.173 2.108", "F -2.503 -0.129 0.655", "O 0.038 -0.112 0.014", "Si 1.081 0.096 -1.262", "H 1.416 1.532 -1.351", "H 0.395 -0.367 -2.486", "H 2.287 -0.714 -0.989"], "held point 1": ["F 0.591 3.982 0.421", "Si 0.292 2.475 0.020", "F 0.860 2.301 -1.451", "F -1.287 2.367 -0.082", "O 0.945 1.496 1.059", "Si 1.494 0.172 1.899", "O -0.749 -0.625 -0.783", "O -1.760 -0.275 -1.782", "O -0.924 -3.252 -0.622", "O -1.919 -0.274 1.555", "O 1.567 -0.671 -2.015", "H 0.895 0.211 3.248", "H 2.965 0.307 1.987", "H 1.134 -1.067 1.186", "H -1.994 0.636 -1.539", "H -0.853 -2.250 -0.704", "H -0.342 -3.597 -1.315", "H -1.938 -1.152 1.960", "H -1.471 -0.414 0.664", "H 1.821 0.251 -2.154", "H 0.672 -0.621 -1.551"], "intermediate 1": ["F 0.187 -1.306 2.485", "Si -0.473 -1.622 0.979", "F -0.993 -3.085 1.516", "F -1.262 -1.922 -0.503", "O 1.013 -1.553 0.250", "Si 1.561 -1.691 -1.298", "O -1.508 -0.254 1.030", "O -1.436 0.682 2.122", "O 0.879 1.869 1.502", "O 0.560 2.296 -1.170", "O -1.943 1.201 -1.247", "H 3.033 -1.520 -1.251", "H 0.984 -0.640 -2.172", "H 1.249 -3.025 -1.865", "H -0.575 1.158 1.937", "H 0.839 2.010 0.520", "H 1.602 1.238 1.637", "H -0.350 1.917 -1.274", "H 1.127 1.738 -1.723", "H -2.625 1.859 -1.042", "H -1.867 0.648 -0.433"], "saddle 1": ["F -2.675 0.113 0.801", "Si -1.292 1.027 0.520", "F -2.099 2.409 0.186", "F -1.021 1.056 2.148", "O -1.025 0.244 -0.938", "Si -1.818 -0.896 -1.824", "O 0.810 2.022 -0.891", "O 0.337 1.724 0.445", "O 2.151 -1.413 -0.385", "O -0.091 -1.547 1.298", "O 2.688 0.704 1.303", "H -1.917 -2.182 -1.096", "H -3.180 -0.435 -2.190", "H -1.027 -1.098 -3.062", "H 0.413 1.281 -1.402", "H 2.640 0.384 2.216", "H 1.888 -1.011 -1.227", "H 0.294 -1.256 2.137", "H 0.669 -1.561 0.674", "H 1.795 1.090 1.117", "H 2.460 -0.655 0.169"], "intermediate 2": ["F -1.883 -1.389 -0.801", "Si -1.067 -0.041 -0.178", "F -1.446 -0.492 1.396", "F -2.435 0.926 -0.354", "O -0.394 0.355 -1.718", "Si -0.731 -0.125 -3.246", "O -0.123 1.280 0.601", "O 0.518 2.235 -0.285", "O 1.370 1.166 2.813", "O 1.565 -1.494 2.404", "O 0.471 -1.235 0.039", "H 0.046 0.741 -4.168", "H -0.330 -1.537 -3.478", "H -2.174 0.016 -3.568", "H 0.791 1.250 2.007", "H 1.002 -1.993 3.014", "H 1.517 -0.549 2.710", "H 0.823 1.465 3.554", "H 0.864 -1.347 0.964", "H 1.205 -1.009 -0.555", "H 0.409 1.777 -1.154"], "saddle 2": ["F 0.745 -1.143 0.077", "Si 0.520 0.455 -0.482", "F 2.034 0.408 -1.274", "F 0.242 2.030 -1.106", "O 1.235 1.111 0.977", "Si 2.758 1.562 1.340", "O -1.145 0.516 0.362", "O -1.190 1.200 1.645", "O -2.374 -1.661 0.629", "O -1.717 -2.327 -1.591", "O -0.344 -0.234 -1.863", "H 3.714 0.424 1.288", "H 3.267 2.634 0.444", "H 2.754 2.091 2.730", "H -2.108 -2.088 -0.471", "H -0.217 1.340 1.789", "H -1.950 -2.224 1.297", "H -1.145 -1.472 -1.785", "H -2.469 -2.313 -2.205", "H -1.849 -0.755 0.610", "H -0.761 0.445 -2.411"], "intermediate 3": ["F 0.530 1.082 1.382", "Si 1.450 0.020 0.445", "F 2.203 -0.918 -0.742", "F 2.372 -0.539 1.701", "O 0.154 -1.104 0.519", "Si -0.017 -2.578 -0.194", "O 0.148 0.726 -1.378", "O 0.806 1.790 -2.095", "O -2.270 -0.176 1.421", "O -2.068 1.794 -0.443", "O 2.420 1.343 -0.088", "H -0.098 -2.490 -1.673", "H 1.082 -3.505 0.175", "H -1.295 -3.142 0.308", "H -0.698 1.164 -1.041", "H -1.358 -0.491 1.206", "H -2.215 0.160 2.328", "H 1.602 1.887 -1.505", "H -2.800 1.738 -1.075", "H 2.325 2.114 0.489", "H -2.272 1.125 0.261"], "saddle 3": ["F -0.996 -1.734 -0.766", "Si 0.281 -1.411 0.306", "F 1.035 -2.890 -0.135", "F -0.522 -2.214 1.576", "O -0.488 0.141 0.758", "Si -0.207 1.066 2.089", "O 2.125 0.328 -0.882", "O 1.058 -0.610 -1.192", "O -0.481 0.679 -2.741", "O -2.042 1.148 -0.964", "O 1.664 -0.957 1.284", "H 1.059 1.836 1.999", "H -1.323 2.047 2.159", "H -0.204 0.284 3.349", "H 2.314 0.051 0.054", "H -2.853 0.624 -1.067", "H -0.027 1.484 -3.038", "H 0.191 0.152 -2.150", "H -1.356 0.975 -1.890", "H 2.249 -1.706 1.462", "H -1.479 0.706 -0.211"], "intermediate 4": ["F 0.547 -1.993 -0.594", "Si -0.043 -1.297 0.817", "F 0.676 -2.436 1.833", "F -1.460 -2.221 0.723", "O -0.921 -0.008 -0.333", "Si -1.996 1.166 0.225", "O 1.703 0.583 1.869", "O 1.455 -0.291 0.735", "O 2.330 0.942 -1.466", "O -0.664 -0.300 2.095", "O 0.008 0.382 -2.691", "H -3.118 0.544 0.951", "H -1.319 2.203 1.028", "H -2.508 1.791 -1.020", "H 2.041 0.484 -0.628", "H 0.067 -0.423 -3.229", "H -0.581 0.081 -1.297", "H 0.940 0.579 -2.399", "H 3.127 0.471 -1.751", "H -1.111 -0.783 2.803", "H 0.828 0.526 2.330"], "saddle 4": ["F 0.665 -1.977 -0.741", "Si 0.102 -1.760 0.802", "F 0.904 -2.940 1.615", "F -1.239 -2.693 0.419", "O -1.278 0.036 -0.700", "Si -1.837 1.358 0.119", "O 1.522 0.175 2.132", "O 1.362 -0.520 0.871", "O 2.322 1.042 -1.109", "O -0.758 -0.915 1.980", "O 0.251 0.653 -2.821", "H -2.942 0.921 1.000", "H -0.780 2.015 0.927", "H -2.358 2.361 -0.849", "H 2.317 1.954 -0.782", "H 1.073 0.811 -2.288", "H -0.740 0.209 -1.520", "H 0.459 -0.098 -3.397", "H 1.971 0.496 -0.359", "H -1.620 -1.282 2.218", "H 0.604 0.155 2.483"], "the products' complex": ["F 0.575 2.819 1.234", "Si 1.290 1.753 0.136", "F 2.456 2.863 -0.188", "F 2.018 0.675 -0.937", "O 0.327 -1.881 -0.016", "Si 0.355 -2.025 -1.665", "O 1.484 0.729 1.488", "O 2.194 -0.520 1.350", "O -2.471 1.253 0.501", "O -1.949 -1.322 1.187", "O -0.114 1.795 -0.780", "H 1.768 -2.212 -2.059", "H -0.210 -0.824 -2.331", "H -0.440 -3.205 -2.095", "H -1.634 1.520 0.048", "H 1.542 -1.080 0.846", "H -2.163 -0.369 1.001", "H -1.842 -1.377 2.149", "H -0.545 -1.681 0.445", "H -2.552 1.854 1.257", "H -0.090 1.232 -1.569"], "saddle 5": ["F 0.273 -0.558 1.804", "Si 0.419 -1.268 0.265", "F 0.551 -1.896 -1.337", "F -0.479 -2.634 0.734", "O -1.077 -0.414 -0.234", "Si -1.928 -0.628 -1.622", "O 3.070 -1.457 1.037", "O 1.859 -2.233 0.793", "O 0.856 2.385 0.768", "O 1.463 0.111 -0.211", "O -1.473 1.795 0.970", "H -2.335 -2.040 -1.835", "H -3.163 0.191 -1.492", "H -1.201 -0.152 -2.827", "H 2.853 -0.624 0.552", "H 1.608 0.140 -1.167", "H 0.991 3.082 0.105", "H 1.173 1.498 0.342", "H -0.351 2.178 0.912", "H -1.718 1.664 1.901", "H -1.391 0.860 0.540"], "intermediate 5": ["F -2.613 -0.383 1.835", "Si -1.662 0.148 0.606", "F -0.594 -1.175 0.952", "F -2.748 1.440 0.362", "O -0.424 1.208 0.992", "Si -0.418 2.852 1.204", "O -0.215 -2.439 -1.806", "O 0.112 -3.213 -0.633", "O 1.931 -0.915 -2.057", "O -1.910 -0.369 -0.944", "O 2.135 0.246 0.407", "H -0.733 3.565 -0.057", "H 0.957 3.205 1.627", "H -1.372 3.257 2.263", "H 1.224 0.505 0.672", "H 2.405 -0.414 1.063", "H 0.622 -1.901 -1.954", "H -1.366 -1.129 -1.242", "H 2.753 -1.402 -2.220", "H -0.129 -2.586 0.089", "H 2.045 -0.502 -1.161"], "saddle 6": ["F 0.380 -2.121 -0.863", "Si -0.517 -1.689 0.469", "F 0.248 -2.959 1.290", "F -1.922 -2.499 0.219", "O -0.921 -0.229 -0.339", "Si -1.722 1.120 0.155", "O 1.666 0.399 2.019", "O 1.929 -0.433 0.869", "O 2.185 1.343 -1.123", "O -0.703 -0.879 1.964", "O 0.280 0.251 -2.757", "H -3.001 0.792 0.832", "H -0.901 1.967 1.054", "H -2.023 1.904 -1.070", "H 1.884 2.222 -0.845", "H 1.519 1.043 -1.792", "H -0.214 -0.031 -1.948", "H -0.301 0.888 -3.198", "H 2.004 0.240 0.133", "H -0.601 -1.463 2.730", "H 0.729 0.134 2.201"], "saddle 7": ["F 0.540 1.211 1.333", "Si 1.324 0.155 0.243", "F 2.063 -0.946 -0.839", "F 2.178 -0.546 1.540", "O -0.030 -1.022 0.461", "Si -0.076 -2.562 -0.153", "O 0.271 0.784 -1.145", "O 0.881 1.837 -1.948", "O -2.155 -0.118 1.257", "O -2.092 1.691 -0.489", "O 2.566 1.333 -0.108", "H -0.125 -2.584 -1.634", "H 1.062 -3.382 0.323", "H -1.335 -3.157 0.363", "H -1.178 1.385 -0.800", "H -1.176 -0.540 0.971", "H -2.087 0.256 2.152", "H 1.727 1.961 -1.440", "H -2.693 1.536 -1.234", "H 2.599 2.032 0.559", "H -2.265 0.673 0.586"], "saddle 8": ["F 0.901 0.945 1.334", "Si 1.388 -0.010 0.002", "F 1.853 -0.926 -1.362", "F 2.639 1.137 -0.345", "O -0.075 -1.010 0.214", "Si -0.481 -2.354 -0.644", "O 0.258 1.003 -1.103", "O 0.874 2.060 -1.890", "O -1.922 0.149 1.529", "O -1.757 2.057 0.049", "O 2.415 -0.989 0.991", "H -0.727 -2.071 -2.080", "H 0.537 -3.428 -0.530", "H -1.751 -2.854 -0.053", "H -0.916 1.704 -0.437", "H -2.757 -0.333 1.405", "H -1.174 -0.398 1.067", "H 1.768 2.101 -1.486", "H -1.487 2.858 0.526", "H 2.352 -0.738 1.922", "H -1.939 1.097 0.889"]}, "notes_on_the_results": {"doubts": ["For saddle 7: the surface is so flat that the vibrations don't confirm it as a saddle."]}, "run_times": ["search by a learned potential (OrbMol-v2) plus a model of solvation, 3 runs (12 to 21 atoms): 128 to 1,173 s each on 16 vCPUs (AMD EPYC).", "convergence of saddles, with the descents to their ends, by B3LYP-D4 in C-PCM water, in PySCF, 11 runs (21 atoms): 209 to 816 s each on 8 vCPUs (AMD EPYC, Intel Xeon).", "relaxation of the lowest candidates by B3LYP-D4 in C-PCM water, in PySCF, 8 runs (21 atoms): 136 to 424 s each on 8 vCPUs (AMD EPYC, Intel Xeon).", "vibrations by B3LYP-D4 in C-PCM water, in PySCF, 16 runs (21 atoms): 308 to 692 s each on 16 vCPUs (AMD EPYC, Intel Xeon).", "def2-TZVPD single points in PySCF, in four functionals in SMD water, and in ωB97M-V also in C-PCM and a vacuum, 25 runs (4 to 21 atoms): 22 to 740 s each on 4 vCPUs (AMD EPYC, Intel Xeon).", "search by a learned potential (OrbMol-v2) plus a model of solvation, 4 runs (4 to 9 atoms): 18 to 175 s each on 4 vCPUs (AMD EPYC).", "relaxation of the lowest candidates by B3LYP-D4 in C-PCM water, in PySCF, 6 runs (4 to 12 atoms): 17 to 142 s each on 4 vCPUs (AMD EPYC).", "vibrations by B3LYP-D4 in C-PCM water, in PySCF, 6 runs (4 to 12 atoms): 13 to 170 s each on 4 vCPUs (AMD EPYC).", "search by a learned potential (OrbMol-v2) plus a model of solvation, with no result as it stopped with an error: 42 s on 16 vCPUs (Intel Xeon)."]}